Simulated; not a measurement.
{"material": "amorphous La₀.₆Al₀.₄O₀.₉₁N₀.₃₉ on 4H-SiC", "family": "amorphous insulators on GaN and silicon carbide", "design": {"channel": "4H-SiC", "host": "La", "guest": "Al", "share": 0.4, "nitrogen": 0.3}, "what": "one periodic stack of amorphous La₀.₆Al₀.₄O₀.₉₁N₀.₃₉ and 4H-SiC(0001), with two interfaces", "formula": "Al18La27C120H24N21O48Si120", "method": "Quenched from the melt with the learned potential PET-MAD, and partly relaxed in r²SCAN with the channel's inner planes held. The barriers use this stack's line-up, HSE06 edges for the channel, and dielectric-dependent PBE0 edges for the vibrating glass. The channel is two mirrored halves, whose backs are capped with hydrogen and face each other across a gap.", "check_against_measurements": {"summary": "Barriers for holes were compared with 18 photoemission values from three groups, mostly of simple oxides on GaN. A change of insulator within one group's values was 0.63 eV off, against 1.03 eV for predicting no change, but among the metal oxides alone it was hardly better than predicting no change. Barriers for electrons failed the same check (1.6 eV off, no better than no change), and oxynitrides, the interface's own dipole and the other properties are unchecked.", "properties": {"barrier for holes": {"bar": "missed, with an error in a change of 0.63 eV, where 0.5 was allowed and predicting no change gives 1.03", "least_change_taken_as_resolved": "0.65 eV"}}, "failed": {"barrier for electrons": "an error in a change of 1.63 eV, against a bar of 0.50 and 1.60 for predicting no change"}}, "known_limit": "Against 12 measured cases on GaN and SiC, ten of this method's conduction edges were within about 0.8 eV, as often high as low. MgO's was about 3 eV too low, and that of an oxide of Al and Ti 1.5 eV too high. So a change in the barrier for electrons between insulators was no better than predicting none.", "caveats": ["By our own rule, a cell is partly crystallised if its cations' strongest Bragg peak is over half a perfect crystal's. Glassy ones have 0.15 to 0.4 of it, and some lie between.", "The hybrid's gaps of these glasses can miss those of real films by about 2 eV either way. Silica's is 9.9 eV against a measured 8.9 (Afanas'ev and Stesmans, 2000), and MgO's barriers on GaN are 2.3 eV for holes and 0.1 for electrons, against a measured 1.2 and 2.8 (Supardan and colleagues, 2019)."], "quench_ps": 13.8, "partly_crystallised": false, "strongest_bragg_peak_of_the_cations": 0.183, "barriers_ev": {"electrons": -0.217, "holes": 0.94}, "r2scan_gap_at_one_k_point_ev": 1.423, "largest_force_left_ev_angstrom": 0.384, "structure_from_learned_potential": {"lattice_angstrom": [[9.228, 5.328, 0.0], [-9.228, 5.328, 0.0], [0.0, 0.0, 48.109]], "sites_fractional": [["Si", 0.9985, 0.522, 0.5683], ["Si", 0.1444, 0.8139, 0.568], ["Si", 0.9966, 0.0032, 0.5691], ["Si", 0.1682, 0.3369, 0.5698], ["Si", 0.3363, 0.6703, 0.5702], ["Si", 0.3315, 0.1635, 0.5714], ["Si", 0.5034, 0.5016, 0.5704], ["Si", 0.667, 0.8347, 0.5717], ["Si", 0.4969, 0.9991, 0.569], ["Si", 0.6703, 0.3412, 0.5725], ["Si", 0.8546, 0.6692, 0.5679], ["Si", 0.8261, 0.1674, 0.5709], ["C", 0.173, 0.6674, 0.5548], ["C", 0.324, 0.9919, 0.5586], ["C", 0.1663, 0.1694, 0.5569], ["C", 0.3361, 0.5035, 0.5572], ["C", 0.502, 0.8342, 0.5565], ["C", 0.4994, 0.3328, 0.5576], ["C", 0.6754, 0.6692, 0.5597], ["C", 0.8298, 0.0025, 0.5571], ["C", 0.6621, 0.1691, 0.5573], ["C", 0.8285, 0.497, 0.5539], ["C", 0.9998, 0.8423, 0.5539], ["C", 0.9986, 0.3412, 0.5598], ["Si", 0.1682, 0.6667, 0.5163], ["Si", 0.3311, 0.9984, 0.5179], ["Si", 0.1671, 0.1673, 0.5176], ["Si", 0.3338, 0.5003, 0.5176], ["Si", 0.5007, 0.8337, 0.5174], ["Si", 0.5001, 0.3332, 0.5181], ["Si", 0.6687, 0.6671, 0.5182], ["Si", 0.8319, 0.0001, 0.5177], ["Si", 0.6659, 0.1674, 0.5179], ["Si", 0.8317, 0.4986, 0.5161], ["Si", 0.0, 0.8351, 0.5159], ["Si", 0.9995, 0.3349, 0.5182], ["C", 0.1667, 0.5, 0.5043], ["C", 0.3333, 0.8333, 0.5043], ["C", 0.1667, 1.0, 0.5043], ["C", 0.3333, 0.3333, 0.5043], ["C", 0.5, 0.6667, 0.5043], ["C", 0.5, 0.1667, 0.5043], ["C", 0.6667, 0.5, 0.5043], ["C", 0.8333, 0.8333, 0.5043], ["C", 0.6667, 1.0, 0.5043], ["C", 0.8333, 0.3333, 0.5043], ["C", 0.0, 0.6667, 0.5043], ["C", 0.0, 0.1667, 0.5043], ["Si", 0.1667, 0.5, 0.465], ["Si", 0.3333, 0.8333, 0.465], ["Si", 0.1667, 1.0, 0.465], ["Si", 0.3333, 0.3333, 0.465], ["Si", 0.5, 0.6667, 0.465], ["Si", 0.5, 0.1667, 0.465], ["Si", 0.6667, 0.5, 0.465], ["Si", 0.8333, 0.8333, 0.465], ["Si", 0.6667, 1.0, 0.465], ["Si", 0.8333, 0.3333, 0.465], ["Si", 0.0, 0.6667, 0.465], ["Si", 0.0, 0.1667, 0.465], ["C", 0.1667, 0.6667, 0.4518], ["C", 0.3333, 0.0, 0.4518], ["C", 0.1667, 0.1667, 0.4518], ["C", 0.3333, 0.5, 0.4518], ["C", 0.5, 0.8333, 0.4518], ["C", 0.5, 0.3333, 0.4518], ["C", 0.6667, 0.6667, 0.4518], ["C", 0.8333, 0.0, 0.4518], ["C", 0.6667, 0.1667, 0.4518], ["C", 0.8333, 0.5, 0.4518], ["C", 0.0, 0.8333, 0.4518], ["C", 0.0, 0.3333, 0.4518], ["Si", 0.1667, 0.6667, 0.4126], ["Si", 0.3333, 0.0, 0.4126], ["Si", 0.1667, 0.1667, 0.4126], ["Si", 0.3333, 0.5, 0.4126], ["Si", 0.5, 0.8333, 0.4126], ["Si", 0.5, 0.3333, 0.4126], ["Si", 0.6667, 0.6667, 0.4126], ["Si", 0.8333, 0.0, 0.4126], ["Si", 0.6667, 0.1667, 0.4126], ["Si", 0.8333, 0.5, 0.4126], ["Si", 0.0, 0.8333, 0.4126], ["Si", 0.0, 0.3333, 0.4126], ["C", 1.0, 0.5, 0.3996], ["C", 0.1667, 0.8333, 0.3996], ["C", 0.0, 0.0, 0.3996], ["C", 0.1667, 0.3333, 0.3996], ["C", 0.3333, 0.6667, 0.3996], ["C", 0.3333, 0.1667, 0.3996], ["C", 0.5, 0.5, 0.3996], ["C", 0.6667, 0.8333, 0.3996], ["C", 0.5, 1.0, 0.3996], ["C", 0.6667, 0.3333, 0.3996], ["C", 0.8333, 0.6667, 0.3996], ["C", 0.8333, 0.1667, 0.3996], ["Si", 1.0, 0.5, 0.3603], ["Si", 0.1667, 0.8333, 0.3603], ["Si", 0.0, 0.0, 0.3603], ["Si", 0.1667, 0.3333, 0.3603], ["Si", 0.3333, 0.6667, 0.3603], ["Si", 0.3333, 0.1667, 0.3603], ["Si", 0.5, 0.5, 0.3603], ["Si", 0.6667, 0.8333, 0.3603], ["Si", 0.5, 1.0, 0.3603], ["Si", 0.6667, 0.3333, 0.3603], ["Si", 0.8333, 0.6667, 0.3603], ["Si", 0.8333, 0.1667, 0.3603], ["C", 0.1667, 0.6667, 0.3472], ["C", 0.3333, 0.0, 0.3472], ["C", 0.1667, 0.1667, 0.3472], ["C", 0.3333, 0.5, 0.3472], ["C", 0.5, 0.8333, 0.3472], ["C", 0.5, 0.3333, 0.3472], ["C", 0.6667, 0.6667, 0.3472], ["C", 0.8333, 0.0, 0.3472], ["C", 0.6667, 0.1667, 0.3472], ["C", 0.8333, 0.5, 0.3472], ["C", 0.0, 0.8333, 0.3472], ["C", 0.0, 0.3333, 0.3472], ["H", 0.1667, 0.6667, 0.3249], ["H", 0.3333, 0.0, 0.3249], ["H", 0.1667, 0.1667, 0.3249], ["H", 0.3333, 0.5, 0.3249], ["H", 0.5, 0.8333, 0.3249], ["H", 0.5, 0.3333, 0.3249], ["H", 0.6667, 0.6667, 0.3249], ["H", 0.8333, 0.0, 0.3249], ["H", 0.6667, 0.1667, 0.3249], ["H", 0.8333, 0.5, 0.3249], ["H", 0.0, 0.8333, 0.3249], ["H", 0.0, 0.3333, 0.3249], ["Si", 0.0058, 0.5062, 0.9956], ["Si", 0.1671, 0.8321, 0.0118], ["Si", 0.9969, 0.0047, 0.9985], ["Si", 0.1626, 0.3334, 0.0046], ["Si", 0.3398, 0.6781, 0.9995], ["Si", 0.3286, 0.1749, 0.9987], ["Si", 0.504, 0.5022, 0.0009], ["Si", 0.669, 0.8371, 0.9972], ["Si", 0.4948, 0.0007, 0.9986], ["Si", 0.6657, 0.3357, 0.9976], ["Si", 0.8358, 0.6649, 0.9975], ["Si", 0.8324, 0.1696, 0.9977], ["C", 0.1688, 0.6658, 0.0138], ["C", 0.3312, 0.0053, 0.0136], ["C", 0.163, 0.1661, 0.0142], ["C", 0.3361, 0.5051, 0.0137], ["C", 0.5046, 0.84, 0.0126], ["C", 0.4994, 0.3345, 0.013], ["C", 0.6713, 0.6706, 0.0115], ["C", 0.8319, 0.0025, 0.0121], ["C", 0.6647, 0.1679, 0.0116], ["C", 0.8358, 0.501, 0.0113], ["C", 0.999, 0.8345, 0.0123], ["C", 0.996, 0.3369, 0.0127], ["Si", 0.1667, 0.6645, 0.0532], ["Si", 0.3347, 0.0026, 0.0532], ["Si", 0.1661, 0.1661, 0.0528], ["Si", 0.3347, 0.5016, 0.0526], ["Si", 0.502, 0.835, 0.0517], ["Si", 0.5, 0.3335, 0.052], ["Si", 0.6676, 0.6673, 0.0515], ["Si", 0.8327, 0.001, 0.0515], ["Si", 0.667, 0.1669, 0.0512], ["Si", 0.8334, 0.4994, 0.051], ["Si", 0.9981, 0.8334, 0.0529], ["Si", 0.9975, 0.3338, 0.052], ["C", 0.1667, 0.5, 0.0653], ["C", 0.3333, 0.8333, 0.0653], ["C", 0.1667, 1.0, 0.0653], ["C", 0.3333, 0.3333, 0.0653], ["C", 0.5, 0.6667, 0.0653], ["C", 0.5, 0.1667, 0.0653], ["C", 0.6667, 0.5, 0.0653], ["C", 0.8333, 0.8333, 0.0653], ["C", 0.6667, 1.0, 0.0653], ["C", 0.8333, 0.3333, 0.0653], ["C", 0.0, 0.6667, 0.0653], ["C", 0.0, 0.1667, 0.0653], ["Si", 0.1667, 0.5, 0.1047], ["Si", 0.3333, 0.8333, 0.1047], ["Si", 0.1667, 1.0, 0.1047], ["Si", 0.3333, 0.3333, 0.1047], ["Si", 0.5, 0.6667, 0.1047], ["Si", 0.5, 0.1667, 0.1047], ["Si", 0.6667, 0.5, 0.1047], ["Si", 0.8333, 0.8333, 0.1047], ["Si", 0.6667, 1.0, 0.1047], ["Si", 0.8333, 0.3333, 0.1047], ["Si", 0.0, 0.6667, 0.1047], ["Si", 0.0, 0.1667, 0.1047], ["C", 0.1667, 0.6667, 0.1178], ["C", 0.3333, 0.0, 0.1178], ["C", 0.1667, 0.1667, 0.1178], ["C", 0.3333, 0.5, 0.1178], ["C", 0.5, 0.8333, 0.1178], ["C", 0.5, 0.3333, 0.1178], ["C", 0.6667, 0.6667, 0.1178], ["C", 0.8333, 0.0, 0.1178], ["C", 0.6667, 0.1667, 0.1178], ["C", 0.8333, 0.5, 0.1178], ["C", 0.0, 0.8333, 0.1178], ["C", 0.0, 0.3333, 0.1178], ["Si", 0.1667, 0.6667, 0.157], ["Si", 0.3333, 0.0, 0.157], ["Si", 0.1667, 0.1667, 0.157], ["Si", 0.3333, 0.5, 0.157], ["Si", 0.5, 0.8333, 0.157], ["Si", 0.5, 0.3333, 0.157], ["Si", 0.6667, 0.6667, 0.157], ["Si", 0.8333, 0.0, 0.157], ["Si", 0.6667, 0.1667, 0.157], ["Si", 0.8333, 0.5, 0.157], ["Si", 0.0, 0.8333, 0.157], ["Si", 0.0, 0.3333, 0.157], ["C", 1.0, 0.5, 0.17], ["C", 0.1667, 0.8333, 0.17], ["C", 0.0, 0.0, 0.17], ["C", 0.1667, 0.3333, 0.17], ["C", 0.3333, 0.6667, 0.17], ["C", 0.3333, 0.1667, 0.17], ["C", 0.5, 0.5, 0.17], ["C", 0.6667, 0.8333, 0.17], ["C", 0.5, 1.0, 0.17], ["C", 0.6667, 0.3333, 0.17], ["C", 0.8333, 0.6667, 0.17], ["C", 0.8333, 0.1667, 0.17], ["Si", 1.0, 0.5, 0.2093], ["Si", 0.1667, 0.8333, 0.2093], ["Si", 0.0, 0.0, 0.2093], ["Si", 0.1667, 0.3333, 0.2093], ["Si", 0.3333, 0.6667, 0.2093], ["Si", 0.3333, 0.1667, 0.2093], ["Si", 0.5, 0.5, 0.2093], ["Si", 0.6667, 0.8333, 0.2093], ["Si", 0.5, 1.0, 0.2093], ["Si", 0.6667, 0.3333, 0.2093], ["Si", 0.8333, 0.6667, 0.2093], ["Si", 0.8333, 0.1667, 0.2093], ["C", 0.1667, 0.6667, 0.2225], ["C", 0.3333, 0.0, 0.2225], ["C", 0.1667, 0.1667, 0.2225], ["C", 0.3333, 0.5, 0.2225], ["C", 0.5, 0.8333, 0.2225], ["C", 0.5, 0.3333, 0.2225], ["C", 0.6667, 0.6667, 0.2225], ["C", 0.8333, 0.0, 0.2225], ["C", 0.6667, 0.1667, 0.2225], ["C", 0.8333, 0.5, 0.2225], ["C", 0.0, 0.8333, 0.2225], ["C", 0.0, 0.3333, 0.2225], ["H", 0.1667, 0.6667, 0.2447], ["H", 0.3333, 0.0, 0.2447], ["H", 0.1667, 0.1667, 0.2447], ["H", 0.3333, 0.5, 0.2447], ["H", 0.5, 0.8333, 0.2447], ["H", 0.5, 0.3333, 0.2447], ["H", 0.6667, 0.6667, 0.2447], ["H", 0.8333, 0.0, 0.2447], ["H", 0.6667, 0.1667, 0.2447], ["H", 0.8333, 0.5, 0.2447], ["H", 0.0, 0.8333, 0.2447], ["H", 0.0, 0.3333, 0.2447], ["N", 0.5958, 0.3991, 0.8395], ["N", 0.501, 0.849, 0.6585], ["Al", 0.0325, 0.2556, 0.7519], ["O", 0.4882, 0.5015, 0.9663], ["O", 0.3802, 0.2281, 0.7896], ["Al", 0.2269, 0.262, 0.7891], ["O", 0.1719, 0.3383, 0.971], ["Al", 0.4605, 0.7865, 0.7833], ["O", 0.4375, 0.53, 0.7004], ["N", 0.4625, 0.9955, 0.964], ["N", 0.0478, 0.102, 0.7719], ["O", 0.0146, 0.9479, 0.8313], ["O", 0.3384, 0.0541, 0.6698], ["O", 0.8144, 0.1586, 0.6044], ["Al", 0.3392, 0.3305, 0.6169], ["O", 0.1587, 0.7298, 0.8386], ["O", 0.6398, 0.8242, 0.6057], ["O", 0.5526, 0.3226, 0.7155], ["N", 0.0006, 0.6744, 0.5928], ["O", 0.8707, 0.1188, 0.8153], ["La", 0.7417, 0.9469, 0.751], ["O", 0.0493, 0.647, 0.8941], ["La", 0.4587, 0.3866, 0.9222], ["N", 0.198, 0.3979, 0.7703], ["N", 0.0003, 0.9984, 0.9633], ["La", 0.2894, 0.5632, 0.7333], ["Al", 0.7744, 0.4385, 0.8248], ["N", 0.7833, 0.9667, 0.7023], ["Al", 0.8641, 0.7728, 0.827], ["Al", 0.2533, 0.3837, 0.8645], ["N", 0.7382, 0.9161, 0.8949], ["La", 0.1575, 0.9166, 0.9535], ["O", 0.894, 0.4356, 0.8495], ["O", 0.686, 0.529, 0.8996], ["N", 0.6984, 0.3705, 0.6075], ["Al", 0.67, 0.9805, 0.6761], ["O", 0.8906, 0.8059, 0.7426], ["La", 0.2593, 0.8225, 0.6837], ["O", 0.4788, 0.1759, 0.9142], ["O", 0.0926, 0.773, 0.6558], ["La", 0.6042, 0.2589, 0.7594], ["La", 0.5969, 0.5905, 0.7935], ["La", 0.8924, 0.1202, 0.8684], ["O", 0.7378, 0.1612, 0.6663], ["O", 0.7141, 0.7027, 0.849], ["La", 0.6007, 0.2013, 0.8729], ["La", 0.5281, 0.6092, 0.6527], ["O", 0.1354, 0.2335, 0.8851], ["Al", 0.3241, 0.502, 0.9608], ["Al", 0.986, 0.0882, 0.6983], ["O", 0.7179, 0.6005, 0.669], ["N", 0.2695, 0.3319, 0.8268], ["Al", 0.6178, 0.5347, 0.8659], ["La", 0.9782, 0.2532, 0.6374], ["Al", 0.9455, 0.0153, 0.8043], ["La", 0.8125, 0.7899, 0.9261], ["O", 0.6774, 0.8414, 0.963], ["La", 0.8422, 0.4404, 0.9313], ["La", 0.5297, 0.8008, 0.8637], ["La", 0.6688, 0.5985, 0.7186], ["La", 0.6284, 0.9912, 0.9321], ["Al", 0.4937, 0.8399, 0.6199], ["O", 0.3688, 0.1017, 0.8433], ["La", 0.8744, 0.5647, 0.6382], ["N", 0.7111, 0.5042, 0.7608], ["O", 0.2821, 0.4509, 0.9254], ["La", 0.2378, 0.6465, 0.9209], ["O", 0.8394, 0.1713, 0.9634], ["O", 0.4474, 0.6897, 0.8149], ["O", 0.4947, 0.9902, 0.6038], ["N", 0.0704, 0.2807, 0.7132], ["La", 0.9005, 0.3572, 0.704], ["O", 0.4869, 0.4957, 0.6047], ["Al", 0.0595, 0.9682, 0.7476], ["N", 0.3356, 0.1656, 0.607], ["O", 0.0469, 0.1116, 0.6635], ["La", 0.0446, 0.1939, 0.9353], ["O", 0.8532, 0.674, 0.9637], ["O", 0.4395, 0.4966, 0.8752], ["O", 0.6436, 0.0487, 0.846], ["O", 0.1815, 0.334, 0.6044], ["O", 0.8497, 0.229, 0.7506], ["O", 0.7272, 0.2844, 0.8041], ["O", 0.7976, 0.8353, 0.7978], ["O", 0.181, 0.5048, 0.8631], ["La", 0.3291, 0.2576, 0.6961], ["O", 0.9876, 0.9886, 0.6026], ["Al", 0.4073, 0.2692, 0.8276], ["La", 0.9701, 0.6519, 0.7622], ["N", 0.3219, 0.1695, 0.9629], ["O", 0.8655, 0.622, 0.8119], ["O", 0.3612, 0.3593, 0.6523], ["O", 0.795, 0.2187, 0.9012], ["N", 0.0285, 0.5295, 0.9606], ["La", 0.2948, 0.9345, 0.8033], ["Al", 0.4859, 0.1662, 0.9519], ["Al", 0.6977, 0.1068, 0.8107], ["O", 0.2679, 0.7139, 0.7782], ["O", 0.3417, 0.6882, 0.6044], ["O", 0.0648, 0.9188, 0.9121], ["N", 0.5527, 0.9863, 0.7858], ["N", 0.3951, 0.8648, 0.8938], ["N", 0.6489, 0.3316, 0.9622], ["Al", 0.0586, 0.5767, 0.8621], ["O", 0.975, 0.4445, 0.6598], ["La", 0.2094, 0.9109, 0.8771], ["O", 0.1116, 0.0388, 0.7142], ["La", 0.5548, 0.1761, 0.6364], ["La", 0.1962, 0.5244, 0.8117], ["La", 0.1322, 0.9892, 0.6365], ["N", 0.5341, 0.7117, 0.7568], ["N", 0.343, 0.6757, 0.9646], ["O", 0.1575, 0.9022, 0.7652], ["O", 0.0803, 0.5986, 0.7211]]}, "structure_after_r2scan": {"lattice_angstrom": [[9.228, 5.328, 0.0], [-9.228, 5.328, 0.0], [0.0, 0.0, 48.109]], "sites_fractional": [["Si", 0.9984, 0.5174, 0.568], ["Si", 0.1446, 0.8116, 0.5672], ["Si", 0.9983, 0.0043, 0.5695], ["Si", 0.168, 0.3341, 0.5694], ["Si", 0.3344, 0.6661, 0.5697], ["Si", 0.3345, 0.1628, 0.5708], ["Si", 0.5021, 0.4991, 0.5704], ["Si", 0.6663, 0.8316, 0.5716], ["Si", 0.4955, 0.9935, 0.5695], ["Si", 0.6721, 0.3413, 0.5721], ["Si", 0.8538, 0.6678, 0.5683], ["Si", 0.8251, 0.165, 0.5713], ["C", 0.1716, 0.6644, 0.5545], ["C", 0.3251, 0.9898, 0.5583], ["C", 0.1675, 0.1678, 0.5565], ["C", 0.3352, 0.5008, 0.5569], ["C", 0.5013, 0.8313, 0.5565], ["C", 0.5011, 0.3328, 0.5573], ["C", 0.674, 0.6667, 0.5596], ["C", 0.83, 0.0008, 0.5575], ["C", 0.661, 0.1662, 0.5578], ["C", 0.83, 0.497, 0.554], ["C", 0.999, 0.8415, 0.5543], ["C", 0.9979, 0.3377, 0.5597], ["Si", 0.1681, 0.6661, 0.5162], ["Si", 0.331, 0.9976, 0.5178], ["Si", 0.1672, 0.167, 0.5176], ["Si", 0.3338, 0.4999, 0.5176], ["Si", 0.5007, 0.8332, 0.5174], ["Si", 0.5004, 0.3332, 0.518], ["Si", 0.6688, 0.6666, 0.5183], ["Si", 0.832, 0.9998, 0.5179], ["Si", 0.6653, 0.1666, 0.5181], ["Si", 0.8319, 0.4987, 0.5161], ["Si", 0.9998, 0.8354, 0.5161], ["Si", 0.9994, 0.3347, 0.5182], ["C", 0.1667, 0.5, 0.5043], ["C", 0.3333, 0.8333, 0.5043], ["C", 0.1667, 1.0, 0.5043], ["C", 0.3333, 0.3333, 0.5043], ["C", 0.5, 0.6667, 0.5043], ["C", 0.5, 0.1667, 0.5043], ["C", 0.6667, 0.5, 0.5043], ["C", 0.8333, 0.8333, 0.5043], ["C", 0.6667, 1.0, 0.5043], ["C", 0.8333, 0.3333, 0.5043], ["C", 0.0, 0.6667, 0.5043], ["C", 0.0, 0.1667, 0.5043], ["Si", 0.1667, 0.5, 0.465], ["Si", 0.3333, 0.8333, 0.465], ["Si", 0.1667, 1.0, 0.465], ["Si", 0.3333, 0.3333, 0.465], ["Si", 0.5, 0.6667, 0.465], ["Si", 0.5, 0.1667, 0.465], ["Si", 0.6667, 0.5, 0.465], ["Si", 0.8333, 0.8333, 0.465], ["Si", 0.6667, 1.0, 0.465], ["Si", 0.8333, 0.3333, 0.465], ["Si", 0.0, 0.6667, 0.465], ["Si", 0.0, 0.1667, 0.465], ["C", 0.1667, 0.6667, 0.4518], ["C", 0.3333, 0.0, 0.4518], ["C", 0.1667, 0.1667, 0.4518], ["C", 0.3333, 0.5, 0.4518], ["C", 0.5, 0.8333, 0.4518], ["C", 0.5, 0.3333, 0.4518], ["C", 0.6667, 0.6667, 0.4518], ["C", 0.8333, 0.0, 0.4518], ["C", 0.6667, 0.1667, 0.4518], ["C", 0.8333, 0.5, 0.4518], ["C", 0.0, 0.8333, 0.4518], ["C", 0.0, 0.3333, 0.4518], ["Si", 0.1667, 0.6667, 0.4126], ["Si", 0.3333, 0.0, 0.4126], ["Si", 0.1667, 0.1667, 0.4126], ["Si", 0.3333, 0.5, 0.4126], ["Si", 0.5, 0.8333, 0.4126], ["Si", 0.5, 0.3333, 0.4126], ["Si", 0.6667, 0.6667, 0.4126], ["Si", 0.8333, 0.0, 0.4126], ["Si", 0.6667, 0.1667, 0.4126], ["Si", 0.8333, 0.5, 0.4126], ["Si", 0.0, 0.8333, 0.4126], ["Si", 0.0, 0.3333, 0.4126], ["C", 1.0, 0.5, 0.3996], ["C", 0.1667, 0.8333, 0.3996], ["C", 0.0, 0.0, 0.3996], ["C", 0.1667, 0.3333, 0.3996], ["C", 0.3333, 0.6667, 0.3996], ["C", 0.3333, 0.1667, 0.3996], ["C", 0.5, 0.5, 0.3996], ["C", 0.6667, 0.8333, 0.3996], ["C", 0.5, 1.0, 0.3996], ["C", 0.6667, 0.3333, 0.3996], ["C", 0.8333, 0.6667, 0.3996], ["C", 0.8333, 0.1667, 0.3996], ["Si", 1.0, 0.5, 0.3603], ["Si", 0.1667, 0.8333, 0.3603], ["Si", 0.0, 0.0, 0.3603], ["Si", 0.1667, 0.3333, 0.3603], ["Si", 0.3333, 0.6667, 0.3603], ["Si", 0.3333, 0.1667, 0.3603], ["Si", 0.5, 0.5, 0.3603], ["Si", 0.6667, 0.8333, 0.3603], ["Si", 0.5, 1.0, 0.3603], ["Si", 0.6667, 0.3333, 0.3603], ["Si", 0.8333, 0.6667, 0.3603], ["Si", 0.8333, 0.1667, 0.3603], ["C", 0.1667, 0.6667, 0.3472], ["C", 0.3333, 0.0, 0.3472], ["C", 0.1667, 0.1667, 0.3472], ["C", 0.3333, 0.5, 0.3472], ["C", 0.5, 0.8333, 0.3472], ["C", 0.5, 0.3333, 0.3472], ["C", 0.6667, 0.6667, 0.3472], ["C", 0.8333, 0.0, 0.3472], ["C", 0.6667, 0.1667, 0.3472], ["C", 0.8333, 0.5, 0.3472], ["C", 0.0, 0.8333, 0.3472], ["C", 0.0, 0.3333, 0.3472], ["H", 0.1667, 0.6667, 0.3249], ["H", 0.3333, 0.0, 0.3249], ["H", 0.1667, 0.1667, 0.3249], ["H", 0.3333, 0.5, 0.3249], ["H", 0.5, 0.8333, 0.3249], ["H", 0.5, 0.3333, 0.3249], ["H", 0.6667, 0.6667, 0.3249], ["H", 0.8333, 0.0, 0.3249], ["H", 0.6667, 0.1667, 0.3249], ["H", 0.8333, 0.5, 0.3249], ["H", 0.0, 0.8333, 0.3249], ["H", 0.0, 0.3333, 0.3249], ["Si", 0.0015, 0.5002, 0.9951], ["Si", 0.1678, 0.8327, 0.0109], ["Si", 0.9986, 0.0056, 0.9979], ["Si", 0.1656, 0.3335, 0.0031], ["Si", 0.3392, 0.6768, 0.9995], ["Si", 0.3314, 0.1734, 0.9987], ["Si", 0.5037, 0.5011, 0.0008], ["Si", 0.6697, 0.8328, 0.9983], ["Si", 0.4975, 0.9977, 0.9997], ["Si", 0.6672, 0.3364, 0.9984], ["Si", 0.8377, 0.665, 0.9989], ["Si", 0.83, 0.1663, 0.9982], ["C", 0.1666, 0.6648, 0.0129], ["C", 0.3328, 0.0039, 0.0138], ["C", 0.1651, 0.1666, 0.0136], ["C", 0.3359, 0.5043, 0.0134], ["C", 0.505, 0.8362, 0.0131], ["C", 0.5001, 0.3346, 0.0131], ["C", 0.671, 0.6676, 0.0122], ["C", 0.8326, 0.0008, 0.0121], ["C", 0.6655, 0.1676, 0.0123], ["C", 0.8367, 0.5003, 0.0119], ["C", 0.0004, 0.8364, 0.0127], ["C", 0.9975, 0.334, 0.0121], ["Si", 0.166, 0.6643, 0.0529], ["Si", 0.3344, 0.0022, 0.0533], ["Si", 0.1662, 0.1663, 0.0523], ["Si", 0.3346, 0.5013, 0.0524], ["Si", 0.502, 0.8341, 0.052], ["Si", 0.4998, 0.3335, 0.0521], ["Si", 0.6672, 0.6663, 0.0518], ["Si", 0.8332, 0.0008, 0.0515], ["Si", 0.6672, 0.1668, 0.0515], ["Si", 0.8335, 0.4989, 0.0513], ["Si", 0.9988, 0.8341, 0.053], ["Si", 0.9979, 0.3331, 0.0516], ["C", 0.1667, 0.5, 0.0653], ["C", 0.3333, 0.8333, 0.0653], ["C", 0.1667, 1.0, 0.0653], ["C", 0.3333, 0.3333, 0.0653], ["C", 0.5, 0.6667, 0.0653], ["C", 0.5, 0.1667, 0.0653], ["C", 0.6667, 0.5, 0.0653], ["C", 0.8333, 0.8333, 0.0653], ["C", 0.6667, 1.0, 0.0653], ["C", 0.8333, 0.3333, 0.0653], ["C", 0.0, 0.6667, 0.0653], ["C", 0.0, 0.1667, 0.0653], ["Si", 0.1667, 0.5, 0.1047], ["Si", 0.3333, 0.8333, 0.1047], ["Si", 0.1667, 1.0, 0.1047], ["Si", 0.3333, 0.3333, 0.1047], ["Si", 0.5, 0.6667, 0.1047], ["Si", 0.5, 0.1667, 0.1047], ["Si", 0.6667, 0.5, 0.1047], ["Si", 0.8333, 0.8333, 0.1047], ["Si", 0.6667, 1.0, 0.1047], ["Si", 0.8333, 0.3333, 0.1047], ["Si", 0.0, 0.6667, 0.1047], ["Si", 0.0, 0.1667, 0.1047], ["C", 0.1667, 0.6667, 0.1178], ["C", 0.3333, 0.0, 0.1178], ["C", 0.1667, 0.1667, 0.1178], ["C", 0.3333, 0.5, 0.1178], ["C", 0.5, 0.8333, 0.1178], ["C", 0.5, 0.3333, 0.1178], ["C", 0.6667, 0.6667, 0.1178], ["C", 0.8333, 0.0, 0.1178], ["C", 0.6667, 0.1667, 0.1178], ["C", 0.8333, 0.5, 0.1178], ["C", 0.0, 0.8333, 0.1178], ["C", 0.0, 0.3333, 0.1178], ["Si", 0.1667, 0.6667, 0.157], ["Si", 0.3333, 0.0, 0.157], ["Si", 0.1667, 0.1667, 0.157], ["Si", 0.3333, 0.5, 0.157], ["Si", 0.5, 0.8333, 0.157], ["Si", 0.5, 0.3333, 0.157], ["Si", 0.6667, 0.6667, 0.157], ["Si", 0.8333, 0.0, 0.157], ["Si", 0.6667, 0.1667, 0.157], ["Si", 0.8333, 0.5, 0.157], ["Si", 0.0, 0.8333, 0.157], ["Si", 0.0, 0.3333, 0.157], ["C", 1.0, 0.5, 0.17], ["C", 0.1667, 0.8333, 0.17], ["C", 0.0, 0.0, 0.17], ["C", 0.1667, 0.3333, 0.17], ["C", 0.3333, 0.6667, 0.17], ["C", 0.3333, 0.1667, 0.17], ["C", 0.5, 0.5, 0.17], ["C", 0.6667, 0.8333, 0.17], ["C", 0.5, 1.0, 0.17], ["C", 0.6667, 0.3333, 0.17], ["C", 0.8333, 0.6667, 0.17], ["C", 0.8333, 0.1667, 0.17], ["Si", 1.0, 0.5, 0.2093], ["Si", 0.1667, 0.8333, 0.2093], ["Si", 0.0, 0.0, 0.2093], ["Si", 0.1667, 0.3333, 0.2093], ["Si", 0.3333, 0.6667, 0.2093], ["Si", 0.3333, 0.1667, 0.2093], ["Si", 0.5, 0.5, 0.2093], ["Si", 0.6667, 0.8333, 0.2093], ["Si", 0.5, 1.0, 0.2093], ["Si", 0.6667, 0.3333, 0.2093], ["Si", 0.8333, 0.6667, 0.2093], ["Si", 0.8333, 0.1667, 0.2093], ["C", 0.1667, 0.6667, 0.2225], ["C", 0.3333, 0.0, 0.2225], ["C", 0.1667, 0.1667, 0.2225], ["C", 0.3333, 0.5, 0.2225], ["C", 0.5, 0.8333, 0.2225], ["C", 0.5, 0.3333, 0.2225], ["C", 0.6667, 0.6667, 0.2225], ["C", 0.8333, 0.0, 0.2225], ["C", 0.6667, 0.1667, 0.2225], ["C", 0.8333, 0.5, 0.2225], ["C", 0.0, 0.8333, 0.2225], ["C", 0.0, 0.3333, 0.2225], ["H", 0.1667, 0.6667, 0.2447], ["H", 0.3333, 0.0, 0.2447], ["H", 0.1667, 0.1667, 0.2447], ["H", 0.3333, 0.5, 0.2447], ["H", 0.5, 0.8333, 0.2447], ["H", 0.5, 0.3333, 0.2447], ["H", 0.6667, 0.6667, 0.2447], ["H", 0.8333, 0.0, 0.2447], ["H", 0.6667, 0.1667, 0.2447], ["H", 0.8333, 0.5, 0.2447], ["H", 0.0, 0.8333, 0.2447], ["H", 0.0, 0.3333, 0.2447], ["N", 0.5939, 0.3324, 0.8428], ["N", 0.4971, 0.814, 0.6589], ["Al", 0.0407, 0.1963, 0.7507], ["O", 0.4903, 0.502, 0.9661], ["O", 0.3931, 0.1867, 0.7897], ["Al", 0.2305, 0.205, 0.7887], ["O", 0.1823, 0.3416, 0.9692], ["Al", 0.4665, 0.7263, 0.7819], ["O", 0.4445, 0.4923, 0.7002], ["N", 0.4705, 0.9898, 0.9651], ["N", 0.0538, 0.0435, 0.7721], ["O", 0.9986, 0.8833, 0.8331], ["O", 0.3543, 0.0423, 0.665], ["O", 0.8111, 0.1571, 0.605], ["Al", 0.3363, 0.3218, 0.6164], ["O", 0.1607, 0.6773, 0.8337], ["O", 0.6407, 0.8187, 0.6057], ["O", 0.5305, 0.2631, 0.7163], ["N", 0.0022, 0.676, 0.5929], ["O", 0.8666, 0.059, 0.8149], ["La", 0.7478, 0.8873, 0.7498], ["O", 0.0344, 0.5938, 0.8882], ["La", 0.4485, 0.3624, 0.9238], ["N", 0.2092, 0.3404, 0.7684], ["N", 0.0058, 0.0044, 0.9622], ["La", 0.2888, 0.5147, 0.7328], ["Al", 0.7691, 0.3713, 0.8257], ["N", 0.7851, 0.9107, 0.6996], ["Al", 0.8463, 0.7101, 0.8267], ["Al", 0.2463, 0.3311, 0.8637], ["N", 0.7058, 0.8583, 0.895], ["La", 0.158, 0.9172, 0.9521], ["O", 0.9177, 0.3789, 0.8431], ["O", 0.6823, 0.5025, 0.9014], ["N", 0.7072, 0.3728, 0.6069], ["Al", 0.6721, 0.9383, 0.6753], ["O", 0.8974, 0.753, 0.7421], ["La", 0.2862, 0.8303, 0.6846], ["O", 0.5047, 0.1723, 0.9163], ["O", 0.1145, 0.7515, 0.6567], ["La", 0.5984, 0.2015, 0.7583], ["La", 0.5892, 0.5239, 0.793], ["La", 0.8711, 0.058, 0.8683], ["O", 0.7375, 0.1186, 0.6669], ["O", 0.6935, 0.64, 0.8477], ["La", 0.5605, 0.1113, 0.8742], ["La", 0.5372, 0.5852, 0.6537], ["O", 0.1194, 0.196, 0.8862], ["Al", 0.3312, 0.5084, 0.9586], ["Al", 0.9895, 0.025, 0.6965], ["O", 0.7184, 0.5456, 0.6684], ["N", 0.264, 0.2717, 0.8266], ["Al", 0.6114, 0.4775, 0.8668], ["La", 0.982, 0.2026, 0.6365], ["Al", 0.9445, 0.9576, 0.8043], ["La", 0.7981, 0.7494, 0.9264], ["O", 0.6764, 0.8275, 0.9642], ["La", 0.8227, 0.3957, 0.9293], ["La", 0.5, 0.7336, 0.8644], ["La", 0.669, 0.5397, 0.7181], ["La", 0.6096, 0.9494, 0.9332], ["Al", 0.4875, 0.8197, 0.6201], ["O", 0.3512, 0.0396, 0.8415], ["La", 0.8982, 0.5414, 0.6394], ["N", 0.7138, 0.4452, 0.7601], ["O", 0.295, 0.4687, 0.9229], ["La", 0.2155, 0.6398, 0.9227], ["O", 0.8277, 0.1626, 0.9637], ["O", 0.4455, 0.6322, 0.8139], ["O", 0.4882, 0.9742, 0.6044], ["N", 0.0755, 0.2181, 0.712], ["La", 0.9034, 0.2972, 0.7041], ["O", 0.4841, 0.4881, 0.6047], ["Al", 0.0686, 0.913, 0.747], ["N", 0.3419, 0.162, 0.6062], ["O", 0.0583, 0.0574, 0.6622], ["La", 0.0262, 0.1956, 0.9352], ["O", 0.8628, 0.6772, 0.9654], ["O", 0.4297, 0.4277, 0.8752], ["O", 0.6272, 0.9783, 0.8441], ["O", 0.1802, 0.3279, 0.6039], ["O", 0.8587, 0.168, 0.7506], ["O", 0.71, 0.2177, 0.804], ["O", 0.7976, 0.7781, 0.7966], ["O", 0.2027, 0.4731, 0.8601], ["La", 0.3199, 0.2221, 0.6931], ["O", 0.9962, 0.0011, 0.6033], ["Al", 0.4065, 0.2146, 0.8282], ["La", 0.9678, 0.5949, 0.7634], ["N", 0.3312, 0.1651, 0.9629], ["O", 0.8456, 0.5561, 0.8131], ["O", 0.3443, 0.3476, 0.6517], ["O", 0.7975, 0.1709, 0.9023], ["N", 0.0133, 0.5061, 0.9595], ["La", 0.3091, 0.8778, 0.8014], ["Al", 0.4969, 0.1595, 0.9536], ["Al", 0.6931, 0.0444, 0.8096], ["O", 0.2756, 0.6544, 0.7754], ["O", 0.3345, 0.6773, 0.6037], ["O", 0.0489, 0.8631, 0.9107], ["N", 0.5562, 0.9253, 0.7833], ["N", 0.3804, 0.8478, 0.8907], ["N", 0.6525, 0.3316, 0.9632], ["Al", 0.067, 0.5262, 0.8581], ["O", 0.9711, 0.3933, 0.6591], ["La", 0.1644, 0.8518, 0.8712], ["O", 0.1188, 0.9803, 0.7131], ["La", 0.5824, 0.1724, 0.6346], ["La", 0.1924, 0.4638, 0.8092], ["La", 0.1494, 0.957, 0.6308], ["N", 0.5405, 0.6505, 0.756], ["N", 0.3409, 0.6771, 0.9644], ["O", 0.1701, 0.8493, 0.7639], ["O", 0.0602, 0.5204, 0.7257]]}, "definitions": "The barrier for holes is the channel's valence edge less the insulator's, and that for electrons is the insulator's conduction edge less the channel's. By our own rule, the glass's valence edge passes over one filled level for every 20 anions, which in oxides usually puts it 0.2 to 0.7 eV under the highest, and with nitrogen can put it further. Its conduction edge passes over up to as many empty levels that are spread over fewer than ten atoms.", "run_times": ["r²SCAN and HSE06 on the channel's crystal (8 atoms): 8 s on 16 vCPUs (Intel Xeon).", "melt, quench and vibrations of the glass with PET-MAD, 6 runs (104 atoms): 1,958 to 2,063 s each on 4 vCPUs (AMD EPYC).", "r²SCAN relaxation of the glass in the DFT code, 6 runs (104 atoms): 198 to 858 s each on 16 vCPUs (AMD EPYC, Intel Xeon).", "levels of the glass in the DFT code, once with HSE06 and twice with dielectric-dependent PBE0, 6 runs (104 atoms): 335 to 653 s each on 16 vCPUs (AMD EPYC, Intel Xeon).", "melt and quench of the insulator on the channel with PET-MAD, 10 runs (282 atoms): 725 to 1,823 s each on 16 vCPUs (AMD EPYC, Intel Xeon).", "r²SCAN relaxation of the stack in the DFT code, 10 runs (378 atoms): 339 to 571 s each on 16 vCPUs (AMD EPYC, Intel Xeon)."]}